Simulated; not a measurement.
{"formula": "Mg2Au3In", "space_group": "P4/mmm", "property": "electric field gradients and quadrupole couplings", "method": {"name": "r²SCAN", "program": "dft", "known_error": "These runs use's own PAW data, which differ from the ground state's."}, "notes": ["The gradients are for atoms at rest. Vzz is the tensor's principal value of largest size. A coupling is the size of eQVzz/h, for the isotope's tabulated quadrupole moment Q (Stone, IAEA, INDC(NDS)-0833, 2021). A site's number counts its element's sites in the structure's order.", "Spin–orbit coupling is left out, which can move the gradients at and beside Au and In. In our tests it moved some heavy elements' by next to nothing, and Bi's in Bi₂Se₃ by over half."], "caution": "Some of these results are doubtful; see the notes after them.", "values": {"sites": {"Mg": {"Vzz_1e21_V_per_m2": 0.27, "asymmetry": 0.0, "isotope": "25Mg", "quadrupole_coupling_size_MHz": 1.31, "highest_NQR_line_MHz": 0.393}, "Au1": {"Vzz_1e21_V_per_m2": -6.37, "asymmetry": 0.0, "Vzz_axis": "along c (towards a neighbouring Au)", "isotope": "197Au", "quadrupole_coupling_size_MHz": 84.2, "highest_NQR_line_MHz": 42.1}, "Au2": {"Vzz_1e21_V_per_m2": -4.46, "asymmetry": 0.0, "Vzz_axis": "along c (towards a neighbouring Au)", "isotope": "197Au", "quadrupole_coupling_size_MHz": 59.1, "highest_NQR_line_MHz": 29.5}, "In": {"Vzz_1e21_V_per_m2": -4.61, "asymmetry": 0.0, "isotope": "115In", "quadrupole_coupling_size_MHz": 86.1, "highest_NQR_line_MHz": 14.3}}}, "structure": {"cell": {"a": 3.347, "c": 9.86}, "sites": [["Mg", "2g", 0, 0, 0.16], ["Au", "1c", 0.5, 0.5, 0], ["Au", "2h", 0.5, 0.5, 0.3138], ["In", "1b", 0, 0, 0.5]], "relaxed_in": "r²SCAN", "starting_structure": "a calculated one from the Alexandria database"}, "ground_state": {"method": "r²SCAN", "program": "dft", "energy_above_hull_meV_per_atom": 38, "magnetic_order": "none"}, "notes_on_the_results": {"notes": ["By Löwdin's projections in the DFT code, Au1's d orbitals hold 9.82 electrons, and dxy + dx²−y² − (dxz + dyz)/2 − dz² is +0.01, with z along the axis of Vzz; Au2's d orbitals hold 9.77 electrons, and dxy + dx²−y² − (dxz + dyz)/2 − dz² is 0.00, with z along the axis of Vzz. These counts move charge from anions to cations, so they compare only between sites with like neighbours, and to about 0.03 electron. A positive imbalance makes Vzz more positive, but uneven p orbitals, which aren't counted, often outweigh it.", "The gradient at Au1 and Au2 is less sure than the known error says. Those of linear gold(I) were 11 to 38% too small, and those of square-planar gold(III) up to 1.9 mm/s off, most of all where the measured one is near zero.", "At Mg and In, a coarser mesh of k-points may change the gradient by up to a quarter, or by 0.04 × 10²¹ V/m² where it is small."]}, "run_times": {"this_property": ["r²SCAN single point with electric field gradients (6 atoms, 3,468 k-points): 65 s on 4 vCPUs (Intel Xeon).", "r²SCAN single point with electric field gradients on a coarser k-mesh as a check (6 atoms, 1,800 k-points): 42 s on 4 vCPUs (Intel Xeon).", "r²SCAN single point (6 atoms, 768 k-points): 12 s on 4 vCPUs (AMD EPYC).", "Together these used 7.9 vCPU-minutes."]}}